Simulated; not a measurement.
{"formula": "Th7Pb", "space_group": "Fm-3m", "property": "orbital make-up of the electronic states", "method": {"name": "r²SCAN, with Löwdin's projections of the states", "program": "our DFT code", "known_error": "In our tests on 61 crystals, our DFT code and VASP agreed within 0.05 eV on a centre and 1 point on a share nine times in ten, but another choice of orbitals often changes a share by 10 to 60% of itself, and typically moves a centre by 0.1 eV, or by 0.3 for an early metal's d and 0.7 for a metal's p."}, "notes": ["Our DFT code projects the states on free atoms' orbitals, made orthogonal by Löwdin's method, and our own script averages over energy, so counts and shares are approximate.", "A shell's centre is the mean energy of the middle 80% of its filled states, over all its element's atoms, and its marks are the means around their 10% and 90% points. Its count includes its share of the bonds, so a formally empty shell has one too.", "Energies are from the Fermi level, and states are counted down to −12 eV, or −17 for Th 6d, Pb 6s and Pb 6p. A shell may have gaps between its marks, so its centre is a mean and needn't be a level. Weight in a distant band can pull a mark far out, and the centre too.", "Densities of states are of both spins, and are converged to about 5%, except beside narrow peaks and in dips. Those at the Fermi level are averaged over about 0.1 eV, so beside a steep edge they take in its tail.", "The rest of the states lies in shells that aren't named, such as most elements' outer s, or in no orbital, as between the atoms. Most metals' empty p shells aren't projected on, so their neighbours' counts and shares take in part of that weight.", "The d shell of Th is wide enough to take in part of the neighbours' states, so its weight in the filled states and at the Fermi level can be too high.", "The f shell of Th is empty in the free atom, so its count is mixed in from other states, and its weight in the filled states and at the Fermi level depends much on the projection.", "These states are calculated without spin–orbit coupling, which would split Pb 6p, Th 5f and Th 6d."], "values": {"filled_shells": {"Th 6d": {"electrons_per_atom": 2.9, "centre_eV": -1.54, "lower_mark_eV": -2.9, "upper_mark_eV": -0.3}, "Th 5f": {"electrons_per_atom": 0.5, "centre_eV": -0.83, "lower_mark_eV": -2.1, "upper_mark_eV": -0.1}, "Pb 6s": {"electrons_per_atom": 1.4, "centre_eV": -8.64, "lower_mark_eV": -8.9, "upper_mark_eV": -7.5}, "Pb 6p": {"electrons_per_atom": 2.6, "centre_eV": -2.07, "lower_mark_eV": -3.4, "upper_mark_eV": -0.6}}, "states_at_the_fermi_level_per_eV_per_atom": 1.42, "mean_states_per_eV_per_atom_in_ranges_from_the_fermi_level": {"−1.5 to 0 eV": 1.18, "−0.3 to 0 eV": 1.14, "0 to 0.3 eV": 1.48, "0 to 1.5 eV": 1.41}, "shares_at_the_fermi_level_percent": {"Th 6d": 61, "Th 5f": 27, "Pb 6p": 2, "the rest": 10}, "states_at_the_fermi_level_per_eV_per_atom_of_its_element": {"Th 6d": 0.99, "Th 5f": 0.43, "Pb 6s": 0.018, "Pb 6p": 0.26}}, "structure": {"cell": {"a": 9.995}, "sites": [["Th", "4a", 0, 0, 0], ["Th", "24d", 0, 0.25, 0.25], ["Pb", "4b", 0.5, 0.5, 0.5]], "relaxed_in": "r²SCAN", "starting_structure": "a calculated one from the Alexandria database"}, "ground_state": {"method": "r²SCAN", "program": "our DFT code", "energy_above_hull_meV_per_atom": 44, "magnetic_order": "none"}, "notes_on_the_results": {"notes": ["Within 1.5 eV of the Fermi level the density of states, per eV and atom and averaged over about 0.1 eV, is highest (2.39) at the upper end of that range. Within 1.5 eV of the Fermi level it is lowest (0.79) at −1.40 eV."]}, "run_times": {"this_property": ["Our DFT code, r²SCAN single point with density of states (8 atoms, 6×6×6 k-mesh, 12×12×12 k-mesh for the density of states): 58 s on 4 vCPUs (Intel Xeon)."]}}